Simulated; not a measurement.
{"title": "Later ligand exchange, on amorphous SiO₂ with 4.1 OH per nm²: first TiCp(NMe₂)₃ binds at O–H and loses NMe₂ as HNMe₂; and in this step the grafted group loses NMe₂ as HNMe₂ to another O–H", "sort": "later ligand exchange", "process": "Steps of this sort occur in a precursor's half-cycle of atomic layer deposition. These molecules and this surface are one of many combinations that were calculated for comparison, and need not be a working process.", "equation": "O–H* + O–Ti(C₅H₅)(NMe₂)₂* → (O)₂Ti(C₅H₅)(NMe₂)* + HNMe₂", "notation": "A star marks what is bound to the surface. The atoms before a grafted atom count the surface's hydrogens that its ligands have taken, and it may be bonded to more. Cp is cyclopentadienyl and NMe₂ is dimethylamido.", "surface": "amorphous SiO₂ with 4.1 OH per nm², carrying the product of O–H* + TiCp(NMe₂)₃ → O–Ti(C₅H₅)(NMe₂)₂* + HNMe₂. Its Ti atom is bonded to one O of the face's own", "molecules": ["TiCp(NMe₂)₃, (cyclopentadienyl)tris(dimethylamido)titanium", "HNMe₂, dimethylamine"], "series": [{"series": "on several surfaces: first TiCp(NMe₂)₃ binds at X–H and loses NMe₂ as HNMe₂; and in this step the grafted group loses NMe₂ as HNMe₂ to another X–H", "what_changes": "the surface", "here": "amorphous SiO₂ with 4.1 OH per nm²"}, {"series": "on amorphous SiO₂ with 4.1 OH per nm²: first M(C₅H₅)(NMe₂)₃ binds at O–H and loses NMe₂ as HNMe₂; and in this step the grafted group loses NMe₂ as HNMe₂ to another O–H", "what_changes": "the central atom M", "here": "Ti"}, {"series": "on amorphous SiO₂ with 4.1 OH per nm²: first a precursor of Ti binds at O–H and loses NMe₂ as HNMe₂; and in this step the grafted group loses NMe₂ as HNMe₂ to another O–H", "what_changes": "the rest of the precursor", "here": "TiCp(NMe₂)₃"}], "method": {"slab": "The slab was cut from a glass that the learned potential PET-MAD-S 1.6 quenched from the melt, and that r²SCAN+rVV10 relaxed to zero stress. Its lower part is held, and the cut bonds there are capped with H or OH. That potential chose which silanols to condense, and annealed the top, and r²SCAN+rVV10 then chose among several forms. This is one patch of 1.5 nm² of one glass, whose sites differ from each other and from other patches'. It has strained small rings, and hollows about 5 Å deep. The first exchange was kept to silanols with another Si's within 3.2 Å, so that a second is in reach. For this record DFT relaxed all but the 34 held atoms of the slab's 129 (TiSi₂₉C₉H₂₈N₂O₆₀), in a periodic cell of 12.05 by 12.04 Å at 91° (1.45 nm²) that is 27.5 Å high. Any DFT that went into making the slab beforehand, as for its lattice constants, was done in our DFT code, another plane-wave PAW code.", "dft": "Plane-wave PAW DFT in VASP 6.6.1, with a cutoff of 500 eV, the Γ point alone, Gaussian smearing of 0.01 eV and a dipole correction. Each gas is one molecule in a box, at the same cutoff. The PAW datasets are VASP's C_GW_new, H_GW, N_GW_new, O_GW_new, Si and Ti_sv_GW, whose projectors are applied in real space on slabs. Structures were converged on r²SCAN+rVV10's own forces, to 0.03 eV/Å unless a doubt says otherwise, by our optimiser, in which a learned potential only chooses the next point. Each energy is then a single point from a fresh start, with its total moment held at a whole number. Where a closed shell on a slab had orbitals that polarise easily, or a narrow gap, a start with opposed moments was tried too, and a triplet if that won, if the gap was narrow or, in r²SCAN+rVV10, if one atom had filled and empty levels close together. A molecule with a small gap was tried at other total moments. Other methods began from r²SCAN+rVV10's moments, and on a slab kept an open shell's total. The lowest state is given, and that search can miss a lower one. The values in HSE06-D3(BJ), rev-vdW-DF2 and RPBE are such single points on r²SCAN+rVV10's structures, and not those methods' own minima or saddles. RPBE has no dispersion term, so can put a state that dispersion binds, as it does a large adsorbed molecule, far too high. Short launches in RPBE start each run, seed its spins, and print the charges of r²SCAN+rVV10's orbitals, which they then hold still. Their energies and forces, of which VASP can warn, aren't used.", "search": "Paths were searched with the potential PET-MAD (PET-MAD-S 1.6, learned from r²SCAN without spin), with D3(BJ) added. From 8 choices of reacting atoms it relaxed 224 poses with the bonds half made, tried to climb from 32 of them to saddles, and drove the bonds from 20 other starts, and found 46 paths, repeats included. The choices were of these sorts: at an OH bonded to one Si, with that group's own hydrogen; at an OH bonded to one Si, with the proton of a neighbour, an OH bonded to one Si. A second learned potential made 186 further searches for saddles. 10 of the lowest paths were then tried in DFT. The record gives one that runs downhill from the gas if there is one, and otherwise the lowest, preferring those without side reactions. Each saddle has a negative curvature in DFT, and was followed down on both sides. A lower path, or another reaction altogether, may exist.", "clusters": "A value “on a cluster” is the slab's in HSE06-D3(BJ), plus the named method's less HSE06-D3(BJ)'s on C7H18N2O2SiTi, which is cut from each structure around the reacting atoms, with H on its 6 cut bonds. A gas is its own cluster. Those runs are PySCF's, all-electron and scalar-relativistic (X2C), with density fitting and no counterpoise correction. The functionals are in x2c-TZVPPall with added diffuse functions, and the VV10 and rVV10 terms are evaluated on densities that were converged without them. Whatever the cluster leaves out, such as most of a molecule's binding by dispersion, stays the hybrid's. As a test of the cut, the change from r²SCAN+rVV10 to HSE06-D3(BJ) in the barrier differs by 0.05 eV between cluster and slab, or 14% of that value. In six other cases, ωB97M-V's values on a cluster lay a mean 0.07 eV (6%) from its values on the whole slab in our DFT code, mostly binding more, and 0.19 eV (25%) for one adsorption.", "zero_point_terms": "They are harmonic, from the vibrations of 13 atoms at and around the reacting bonds, with all the others held. Each is for r²SCAN+rVV10's own states, and needn't suit a method whose value is between others. DFT's are from central differences of 0.03 Å, which soften the turning of an X–H, so that a free H₂'s or HF's reads up to about 200i cm⁻¹. "}, "known_errors": ["This sort of step missed our check against measurements. Against 4 measured apparent activation energies, of silanes with silica's OH and of water with Al–CH₃, with zero-point terms added, r²SCAN+rVV10 was off by 0.27 eV on average (31% of their mean size), and too low in 2. On the same structures the error was 0.26 eV (30%) in HSE06-D3(BJ), 0.28 eV (33%) in rev-vdW-DF2, 0.48 eV (56%) in RPBE. Of 5 differences over 0.3 eV between those cases, r²SCAN+rVV10 had the right sign in 3, and was off by 0.45 eV (55%) on average. One reference was measured in supercritical CO₂, and one is our slope through two measured rates. No barrier of a metal precursor, or on a nitride, was checked. As a rough test of energies, one molecule's ligand exchanges in r²SCAN+rVV10 released this share of a whole cycle's measured heat, which includes the film's condensation: 72% for Al₂O₃. These checks, and any counts of repeated searches, are from calculations in our DFT code, another code. On our DFT code's structures for 81 cases, VASP's barriers and energies differed from that code's by a mean 0.016 eV in r²SCAN+rVV10 (1.4% of their mean size), by 0.009 eV or less in HSE06-D3(BJ) and RPBE (under 1%), and by 0.031 eV in rev-vdW-DF2 (3%). In the 38 quickest of 64 cases that were repeated whole, r²SCAN+rVV10's values differed by a median 0.013 eV (1%). But three of those searches ended with another path or site, and had values up to fourfold, or 1.5 eV, apart.", "In 97 random steps of this kind, searched with one potential, a second search with twice the tries found a path more than 0.1 eV lower, or one with no barrier, in 16, where barriers averaged 0.9 eV. Three slower ones hadn't ended, and neither search can find a mechanism that wasn't among its routes.", "In our DFT code, a finer k-mesh moved barriers and reaction energies by under 0.01 eV on average (under 1%), and by 0.17 eV at most.", "Energies are electronic ones, extrapolated to no smearing, with no zero-point, thermal or entropy terms and no spin–orbit coupling. They hold for this slab and coverage, and the slab's size wasn't varied for this case."], "reacting_bonds": {"site_and_mechanism": "at an OH bonded to one Si, with that group's own hydrogen", "bonds_to_form": ["H98–N113", "Ti101–O96"], "bonds_to_break": ["O96–H98"], "bonds_free_to_break_or_stay": ["Ti101–N113"]}, "outcome": "Two saddles were found on the path. The path's largest rise is from the path's end to the products apart.", "values": [{"quantity": "barrier", "definition": "The energy of saddle 1 less that of the surface before the step. It's the path's largest rise from a minimum to a later saddle. The path itself starts 0.28 eV above the latter, and no barrier between those two was calculated.", "eV": {"r²SCAN+rVV10": 0.31, "HSE06-D3(BJ)": 0.33, "rev-vdW-DF2": 0.31, "RPBE": 0.42, "ωB97M-V on a cluster": 0.34}, "agreement": "The slab's 3 methods with dispersion span 0.02 eV, or 6% of r²SCAN+rVV10's value.", "zero_point_term_to_add_eV": {"r²SCAN+rVV10": -0.08}}, {"quantity": "reverse barrier", "definition": "The energy of saddle 1 less that of the path's end. It's the largest such rise on the way back from the path's end.", "eV": {"r²SCAN+rVV10": 0.75, "HSE06-D3(BJ)": 0.65, "rev-vdW-DF2": 0.64, "RPBE": 0.58, "ωB97M-V on a cluster": 0.8}, "agreement": "The slab's 3 methods with dispersion span 0.11 eV, or 15% of r²SCAN+rVV10's value.", "zero_point_term_to_add_eV": {"r²SCAN+rVV10": -0.17}}, {"quantity": "largest rise", "definition": "Each method's own largest rise from one state to a later one, between the reactants and the products, among the states that it calculated. In r²SCAN+rVV10 it's from the path's end to the products apart.", "eV": {"r²SCAN+rVV10": 0.49, "HSE06-D3(BJ)": 0.34, "rev-vdW-DF2": 0.45, "RPBE": 0.42, "ωB97M-V on a cluster": 0.41}, "agreement": "The slab's 3 methods with dispersion span 0.15 eV, or 31% of r²SCAN+rVV10's value.", "zero_point_term_to_add_eV": {"r²SCAN+rVV10": -0.09}}, {"quantity": "reaction energy", "definition": "The energy of the products apart less that of the surface before the step. It's negative where the step releases energy. The surface after was relaxed from this path's end, and may not be in its lowest form.", "eV": {"r²SCAN+rVV10": 0.06, "HSE06-D3(BJ)": 0.02, "rev-vdW-DF2": 0.12, "RPBE": -0.65, "ωB97M-V on a cluster": -0.04}, "agreement": "The slab's 3 methods with dispersion agree on the sign, and span 0.10 eV. RPBE, without dispersion, has the opposite sign to r²SCAN+rVV10. ωB97M-V on a cluster has the opposite sign to r²SCAN+rVV10.", "zero_point_term_to_add_eV": {"r²SCAN+rVV10": -0.01}}, {"quantity": "reaction energy to the lowest product found", "definition": "The same equation's energy, to the lowest product of a separate search over sites and conformers, which a learned potential proposed and DFT relaxed. No path to that product was calculated. This case's series take this value. Its route or site, before it relaxed: at an OH bonded to one Si, with that group's own hydrogen. In it O96 is bonded to Si72 and Ti101; Ti101 is bonded to O97, O96, N113, C105, C106, C102, C104 and C103.", "eV": {"r²SCAN+rVV10": -0.03, "HSE06-D3(BJ)": -0.05, "rev-vdW-DF2": 0.02, "RPBE": -0.67}, "agreement": "The slab's 3 methods with dispersion lie on both sides of zero, and span 0.07 eV."}, {"quantity": "reaction energy before anything leaves", "definition": "The energy of the path's end less that of the surface before the step.", "eV": {"r²SCAN+rVV10": -0.43, "HSE06-D3(BJ)": -0.32, "rev-vdW-DF2": -0.33, "RPBE": -0.16, "ωB97M-V on a cluster": -0.46}, "agreement": "The slab's 3 methods with dispersion agree on the sign, and span 0.11 eV, or 26% of r²SCAN+rVV10's value. RPBE, without dispersion, has the same sign as r²SCAN+rVV10.", "zero_point_term_to_add_eV": {"r²SCAN+rVV10": 0.09}}, {"quantity": "desorption energy of what leaves", "definition": "The energy of the products apart less that of the path's end. It includes the surface's relaxation afterwards, and no barrier to it was searched for.", "eV": {"r²SCAN+rVV10": 0.49, "HSE06-D3(BJ)": 0.34, "rev-vdW-DF2": 0.45, "RPBE": -0.5, "ωB97M-V on a cluster": 0.41}, "agreement": "The slab's 3 methods with dispersion agree on the sign, and span 0.15 eV, or 31% of r²SCAN+rVV10's value. RPBE, without dispersion, has the opposite sign to r²SCAN+rVV10.", "zero_point_term_to_add_eV": {"r²SCAN+rVV10": -0.09}}], "rate_constants": {"about": "log₁₀ of rates in s⁻¹ over one saddle at one site, by harmonic transition-state theory. Each takes its method's energies, and r²SCAN+rVV10's quantum vibrations of the atoms that the zero-point terms cover, with those under 50 cm⁻¹ raised to that. The spread is that of the methods with dispersion. It isn't the whole error, since tunnelling, other paths, anharmonic motion and the other atoms' entropy are left out. None is given where a barrier is too low for the theory, or from a molecule that the method binds by under 3kT. They haven't been checked against measurements, and aren't rates of growth or etching.", "tables": [{"of": "From the surface before the step over saddle 1. Another stretch of the step rises by more than this barrier, so the whole step can be slower.", "rates": [{"celsius": 100, "log10_per_second": {"r²SCAN+rVV10": 9.4, "HSE06-D3(BJ)": 9.2, "rev-vdW-DF2": 9.5, "RPBE": 8.0, "ωB97M-V on a cluster": 9.0}, "spread_in_decades": 0.5}, {"celsius": 200, "log10_per_second": {"r²SCAN+rVV10": 10.1, "HSE06-D3(BJ)": 9.9, "rev-vdW-DF2": 10.2, "RPBE": 9.0, "ωB97M-V on a cluster": 9.8}, "spread_in_decades": 0.4}, {"celsius": 300, "log10_per_second": {"r²SCAN+rVV10": 10.5, "HSE06-D3(BJ)": 10.4, "rev-vdW-DF2": 10.6, "RPBE": 9.6, "ωB97M-V on a cluster": 10.3}, "spread_in_decades": 0.3}, {"celsius": 400, "log10_per_second": {"r²SCAN+rVV10": 10.9, "HSE06-D3(BJ)": 10.7, "rev-vdW-DF2": 10.9, "RPBE": 10.1, "ωB97M-V on a cluster": 10.6}, "spread_in_decades": 0.3}]}, {"of": "Backwards from the path's end over saddle 1. The molecule can desorb instead, so this doesn't rank gases by how readily they react.", "rates": [{"celsius": 100, "log10_per_second": {"r²SCAN+rVV10": 4.8, "HSE06-D3(BJ)": 6.1, "rev-vdW-DF2": 6.3, "RPBE": null, "ωB97M-V on a cluster": 4.1}, "spread_in_decades": 2.2}, {"celsius": 200, "log10_per_second": {"r²SCAN+rVV10": 6.5, "HSE06-D3(BJ)": 7.6, "rev-vdW-DF2": 7.7, "RPBE": null, "ωB97M-V on a cluster": 5.9}, "spread_in_decades": 1.8}, {"celsius": 300, "log10_per_second": {"r²SCAN+rVV10": 7.6, "HSE06-D3(BJ)": 8.5, "rev-vdW-DF2": 8.6, "RPBE": null, "ωB97M-V on a cluster": 7.2}, "spread_in_decades": 1.4}, {"celsius": 400, "log10_per_second": {"r²SCAN+rVV10": 8.4, "HSE06-D3(BJ)": 9.2, "rev-vdW-DF2": 9.2, "RPBE": null, "ωB97M-V on a cluster": 8.0}, "spread_in_decades": 1.2}]}]}, "notes": ["HSE06-D3(BJ)'s exact exchange is on VASP's coarser grid (PRECFOCK = Fast). "], "states": {"about": "All of these are r²SCAN+rVV10's, unless a key names another method. An atom's number is its place in the cell, and a bonded neighbour is any atom within about 1.3 times the sum of the covalent radii, which at a saddle can be a mere contact. Energies count from the surface before the step, with any arriving gas far away. An imaginary wavenumber is from DFT's curvature along a direction that the optimiser's model gave, so its size is roughly a lower limit. A slab's gap and edges are those of the whole thin slab at its k-points, surface states and underside included, so they aren't the material's own. Where a molecule has no bound empty level, its LUMO is a state of its box. The dipole is the whole cell's, and is positive where its positive end is on top. Bader's charges are from VASP's smooth valence density, in basins that critic2 found, and in tests lay up to 0.23 e from those of our DFT code (about 6% of Si's, and 10% of H's). Bader's charges are left out where their basins were doubtful, and on a slab with covalent bonds between like atoms, where their signs can mislead. Hirshfeld's are on another scale, and are usually several times smaller. ", "in_order": [{"state": "the surface before the step", "is": "a minimum", "energy_eV": 0.0, "lengths_Å": {"H98–N113": 3.91, "Ti101–O96": 3.84, "O96–H98": 0.99, "Ti101–N113": 1.89}, "bonded_neighbours_Å": {"O96": "H98 0.99, Si72 1.61", "H98": "O96 0.99", "Ti101": "N113 1.89, N122 1.90, O97 1.96, C104 2.36, C105 2.37, C103 2.37, C106 2.42, C102 2.42", "N113": "C112 1.45, C114 1.46, Ti101 1.89"}, "hirshfeld_charges_e": {"O96": -0.27, "H98": 0.11, "N113": -0.23}, "gap_eV": {"r²SCAN+rVV10": 2.97, "HSE06-D3(BJ)": 4.05}, "band_edges_from_the_vacuum_eV": {"r²SCAN+rVV10": {"highest_filled": -5.2, "lowest_empty": -2.23}, "HSE06-D3(BJ)": {"highest_filled": -5.74, "lowest_empty": -1.69}}, "dipole_e_Å": -0.19}, {"state": "the path's start", "is": "a minimum", "energy_eV": 0.28, "lengths_Å": {"H98–N113": 1.68, "Ti101–O96": 3.37, "O96–H98": 1.02, "Ti101–N113": 1.98}}, {"state": "saddle 1", "is": "a saddle", "energy_eV": 0.31, "lengths_Å": {"H98–N113": 1.33, "Ti101–O96": 3.32, "O96–H98": 1.18, "Ti101–N113": 2.04}, "angles_deg": {"O96–H98–N113": 173, "Ti101–N113–H98": 95, "H98–O96–Ti101": 40, "N113–Ti101–O96": 49}, "imaginary_wavenumber_per_cm": 515, "bonded_neighbours_Å": {"O96": "H98 1.18, Si72 1.59", "H98": "O96 1.18, N113 1.33", "Ti101": "O97 1.84, N122 1.91, N113 2.04, C105 2.37, C104 2.37, C103 2.39, C106 2.40, C102 2.40", "N113": "H98 1.33, C112 1.46, C114 1.47, Ti101 2.04"}, "hirshfeld_charges_e": {"O96": -0.32, "H98": 0.07, "N113": -0.19}, "gap_eV": {"r²SCAN+rVV10": 3.02, "HSE06-D3(BJ)": 4.16}, "dipole_e_Å": 0.17}, {"state": "intermediate 1", "is": "a minimum", "energy_eV": 0.25, "lengths_Å": {"H98–N113": 1.09, "Ti101–O96": 3.34, "O96–H98": 1.54, "Ti101–N113": 2.12}}, {"state": "saddle 2", "is": "a saddle", "energy_eV": 0.29, "lengths_Å": {"H98–N113": 1.05, "Ti101–O96": 2.98, "O96–H98": 1.7, "Ti101–N113": 2.15}, "angles_deg": {"O96–H98–N113": 144, "Ti101–N113–H98": 94, "H98–O96–Ti101": 56, "N113–Ti101–O96": 59}, "bonded_neighbours_Å": {"O96": "Si72 1.57", "H98": "N113 1.05", "Ti101": "O97 1.82, N122 1.91, N113 2.15, C105 2.36, C104 2.37, C106 2.39, C103 2.39, C102 2.39", "N113": "H98 1.05, C112 1.46, C114 1.47, Ti101 2.15"}, "hirshfeld_charges_e": {"O96": -0.4, "H98": 0.07, "N113": -0.14}, "gap_eV": {"r²SCAN+rVV10": 3.19, "HSE06-D3(BJ)": 4.33}, "dipole_e_Å": 0.51}, {"state": "the path's end", "is": "a minimum", "energy_eV": -0.43, "lengths_Å": {"H98–N113": 1.02, "Ti101–O96": 1.97, "O96–H98": 2.57, "Ti101–N113": 2.4}, "bonded_neighbours_Å": {"O96": "Si72 1.59, Ti101 1.97", "H98": "N113 1.02", "Ti101": "N122 1.92, N113 2.40, O97 1.93, O96 1.97, C103 2.39, C104 2.39, C102 2.40, C106 2.40, C105 2.41", "N113": "H98 1.02, C112 1.47, C114 1.47, Ti101 2.40"}, "hirshfeld_charges_e": {"O96": -0.41, "H98": 0.09, "N113": -0.13}, "gap_eV": {"r²SCAN+rVV10": 3.03, "HSE06-D3(BJ)": 4.07}, "dipole_e_Å": 0.29}, {"state": "the surface after the step", "is": "a minimum", "lengths_Å": {"Ti101–O96": 1.87}, "bonded_neighbours_Å": {"O96": "Si72 1.61, Ti101 1.87", "Ti101": "O97 1.86, O96 1.87, N122 1.89, C103 2.37, C106 2.37, C104 2.37, C102 2.37, C105 2.38"}, "hirshfeld_charges_e": {"O96": -0.4}, "gap_eV": {"r²SCAN+rVV10": 3.34, "HSE06-D3(BJ)": 4.49}, "band_edges_from_the_vacuum_eV": {"r²SCAN+rVV10": {"highest_filled": -5.58, "lowest_empty": -2.24}, "HSE06-D3(BJ)": {"highest_filled": -6.19, "lowest_empty": -1.7}}, "dipole_e_Å": 0.05}, {"state": "the leaving gas", "is": "a molecule of C₂H₇N", "lengths_Å": {"H98–N113": 1.01}, "bonded_neighbours_Å": {"H98": "N113 1.01", "N113": "H98 1.01, C114 1.45, C112 1.45"}, "bader_charges_e": {"H98": 0.39, "N113": -1.14}, "hirshfeld_charges_e": {"H98": 0.1, "N113": -0.17}, "homo_lumo_gap_eV": {"r²SCAN+rVV10": 5.13, "HSE06-D3(BJ)": 5.61}}]}, "structures": {"about": "Positions in Å of the reacting groups and the atoms that hold them, with the vacuum along +z. The slab is periodic in its plane, so two bonded atoms may be printed a cell apart. The minima and saddles are r²SCAN+rVV10's.", "the path's start": "Si72 8.27 6.57 14.74; O96 8.36 5.29 15.72; H98 7.69 5.24 16.49; Ti101 5.57 3.76 16.83; C112 6.33 6.44 18.30; N113 6.64 5.11 17.80; C114 7.53 4.44 18.75; H115 5.68 6.98 17.62; H116 7.24 7.03 18.43; H117 5.83 6.38 19.28; H118 8.44 5.03 18.91; H119 7.84 3.46 18.38; H120 7.04 4.30 19.73", "saddle 1": "Si72 8.28 6.56 14.75; O96 8.37 5.31 15.74; H98 7.64 5.30 16.66; Ti101 5.62 3.80 16.81; C112 6.44 6.43 18.30; N113 6.85 5.15 17.72; C114 7.71 4.45 18.67; H115 5.89 7.03 17.58; H116 7.33 7.00 18.60; H117 5.82 6.28 19.19; H118 8.58 5.07 18.91; H119 8.08 3.51 18.24; H120 7.18 4.22 19.61", "saddle 2": "Si72 8.27 6.47 14.74; O96 8.35 5.23 15.70; H98 7.49 5.81 17.04; Ti101 5.89 3.96 16.81; C112 6.21 6.64 18.50; N113 6.91 5.52 17.87; C114 7.87 4.90 18.80; H115 5.68 7.22 17.74; H116 6.92 7.30 19.00; H117 5.50 6.26 19.24; H118 8.60 5.63 19.14; H119 8.40 4.10 18.28; H120 7.33 4.48 19.66", "the path's end": "Si72 8.20 6.52 14.73; O96 8.15 5.29 15.74; H98 7.18 7.19 17.18; Ti101 6.76 4.47 16.87; C112 6.39 6.99 19.05; N113 7.27 6.54 17.96; C114 8.66 6.58 18.43; H115 5.39 7.20 18.67; H116 6.78 7.90 19.52; H117 6.33 6.21 19.80; H118 8.95 7.60 18.74; H119 9.34 6.25 17.64; H120 8.76 5.92 19.29"}, "run_times": ["search for the lowest product with the learned potential PET-MAD and D3(BJ), 2 runs (129 to 139 atoms): 993 to 1,151 s each on 16 vCPUs (AMD EPYC).", "first guesses at the step's saddles with the learned potential PET-MAD and D3(BJ), 2 runs (129 to 139 atoms): 814 to 1,024 s each on 16 vCPUs (AMD EPYC).", "relaxations with a learned potential, and not DFT, 2 runs (119 to 129 atoms): 12 to 91 s each on one shared H100.", "checks of the proposed structures with the learned potential PET-MAD and D3(BJ), 3 runs (129 to 139 atoms): 103 to 479 s each on 8 vCPUs (AMD EPYC, Intel Xeon).", "search for the step's paths with the learned potential PET-MAD and D3(BJ) (129 atoms): 6,786 s on 16 vCPUs (AMD EPYC).", "searches for saddles and their ends with a learned potential, and not DFT, 3 runs (129 atoms): 31 to 508 s each on one shared H100.", "single points of a molecule or a capped cluster in HSE06-D3(BJ), ωB97M-V, r²SCAN+rVV10, in a triple-zeta basis, in PySCF, 5 runs (21 to 31 atoms): 124 to 383 s each on 16 vCPUs (AMD EPYC, Intel Xeon).", "single points of a molecule or a capped cluster in HSE06-D3(BJ), ωB97M-V, r²SCAN+rVV10, in a triple-zeta basis, in PySCF (10 atoms): 35 s on 8 vCPUs (AMD EPYC)."]}